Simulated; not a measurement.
{"formula": "Ag5Zn2In2", "space_group": "P-1", "property": "relaxed structure and formation energy", "method": {"name": "r²SCAN", "program": "dft", "known_error": "On alloys and other crystals with few anions or none in our tests, it missed measured formation enthalpies by 0.05 eV per atom and volumes by 1.5% on average. Its competing phases and elements may have used any of our builds. Put on one zero, their energies agreed within 0.13 meV per atom in nine of ten, but about one magnetic run in fifty ended in another state."}, "notes": ["A learned potential took the relaxation's first steps, and DFT finished it. No distortion of lower symmetry was looked for, except any that an order of spins or orbitals brings, so the crystal may be unstable against one.", "The hull is built from a list of measured and predicted phases of these elements, in the same method. Most of those were relaxed by a learned potential and then loosely by DFT, which in a few left the potential's cell as it was.", "In our tests the cohesive energies of 22 transition metals missed by 0.4 eV per atom on average, and a compound carries its elements' errors in proportion.", "The states at the Fermi level are averaged over about 0.1 eV.", "A label such as Ag1 counts that element's sites, in the structure's order.", "The formation energy is relative to fcc Ag, hcp Zn and tetragonal In.", "Our list of phases has no other structure of this formula, so none was compared."], "values": {"formation_energy_eV_per_atom": 0.026, "energy_above_hull_meV_per_atom": 81, "cohesive_energy_eV_per_atom": 2.43, "band_gap_eV": 0.0, "states_at_fermi_level_per_eV_per_atom": 0.25, "unenhanced_sommerfeld_coefficient_mJ_per_K2_per_mol_of_atoms": 0.58, "density_g_per_cm3": 9.27, "volume_Å3_per_atom": 17.91, "magnetic_order": "none", "dimensions_of_bonding": 3, "is_polar": false, "nearest_neighbours_Å": {"Ag–Zn": 2.7, "Ag–In": 2.88}, "neighbours": {"Ag1": "2 Zn at 2.86 Å, 6 In (2 at 2.88, 2 at 2.91 and 2 at 3.14 Å) and 4 Ag (2 at 2.94 and 2 at 3.05 Å) [cuboctahedron]", "Ag2": "4 Zn at 2.70 to 3.01 Å, 6 Ag at 2.83 to 3.01 Å and 2 In at 2.94 and 2.95 Å [cuboctahedron]", "Ag3": "4 Zn (3 at 2.70 to 2.82 and 1 at 3.35 Å), 6 Ag at 2.82 to 3.05 Å and 2 In at 2.94 and 2.99 Å", "Zn": "9 Ag at 2.70 to 3.35 Å, 1 Zn at 2.92 Å and 2 In at 2.98 and 3.10 Å", "In": "7 Ag at 2.88 to 3.14 Å, 3 In (1 at 2.91, 1 at 2.98 and 1 at 3.05 Å) and 2 Zn at 2.98 and 3.10 Å [cuboctahedron]"}, "lowest_mixture_of_other_formulas": [{"formula": "Ag6Zn7", "space_group": "R-3m", "share_of_atoms": 0.413, "formation_energy_eV_per_atom": -0.052, "structure_is_from": "Alexandria"}, {"formula": "Ag3In", "space_group": "Pmmn", "share_of_atoms": 0.406, "formation_energy_eV_per_atom": -0.054, "structure_is_by_analogy": true}, {"formula": "AgIn2", "space_group": "Fm-3m", "share_of_atoms": 0.181, "formation_energy_eV_per_atom": -0.066, "structure_is_by_analogy": true}], "energy_above_that_mixture_meV_per_atom": 81}, "structure": {"cell": {"a": 4.92, "b": 5.272, "c": 7.434, "alpha": 94.84, "beta": 103.7, "gamma": 117.93}, "sites": [["Ag", "1a", 0, 0, 0], ["Ag", "2i", 0.1228, 0.2283, 0.663], ["Ag", "2i", 0.4366, 0.8591, 0.6507], ["Zn", "2i", 0.2096, 0.42, 0.3445], ["In", "2i", 0.3384, 0.6767, 0.011]], "relaxed_in": "r²SCAN", "before_relaxation": {"source": "a calculated one from the Alexandria database", "space_group": "P-1", "cell": {"a": 5.098, "b": 5.202, "c": 7.656, "alpha": 92.45, "beta": 106.11, "gamma": 118.86}, "sites": [["Ag", "1a", 0, 0, 0], ["Ag", "2i", 0.109, 0.2234, 0.6636], ["Ag", "2i", 0.4359, 0.8691, 0.6558], ["Zn", "2i", 0.22, 0.4265, 0.3485], ["In", "2i", 0.3352, 0.6706, 0.0099]]}}, "notes_on_the_results": {"notes": ["The AgIn₂ in the mixture lies 19 meV per atom below a measured form, which is in space group I4/mcm (COD 1509415).", "No lower state came from starting with parallel spins."]}, "run_times": {"relaxation_and_ground_state": ["The learned potential PET-MAD, first guess at the structure, which DFT may not use (9 atoms): 16 s on 4 vCPUs (AMD EPYC).", "r²SCAN single point (9 atoms, 75 k-points, spin-polarised): 27 s on 4 vCPUs (AMD EPYC).", "r²SCAN single point, 4 runs (9 atoms): from 8 s (224 k-points, light settings) to 18 s (600 k-points) on 16 vCPUs (AMD EPYC), summing to 52 s.", "r²SCAN relaxation, 3 runs (9 atoms): from 25 s (280 k-points, 7 steps) to 29 s (280 k-points, 9 steps) on 16 vCPUs (AMD EPYC), summing to 82 s.", "r²SCAN single point with band energies (9 atoms, 320 k-points, bands at 777 k-points): 27 s on 16 vCPUs (AMD EPYC).", "Together these used 46 vCPU-minutes."]}}